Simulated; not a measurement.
{"formula": "UMn2Al10", "space_group": "Cmcm", "property": "magnetic ground state among collinear orders", "method": {"name": "r²SCAN", "program": "dft", "known_error": "On compounds of Ce, Yb and the actinides in our tests, it told rightly whether a magnet has a net moment or is an antiferromagnet in 29 of 41, and gave moments to 30 of 43 that have no magnetic order. Its competing phases and elements may have used any of our builds. Put on one zero, their energies agreed within 0.13 meV per atom in nine of ten, but about one magnetic run in fifty ended in another state."}, "notes": ["The moments are spins alone, and a site's is that within a sphere whose radius is about 0.4 of its atom's shortest bond.", "A label such as Al1 counts that element's sites, in the structure's order.", "The values with spin–orbit coupling rest on a further run, with no atom moved and the spins started along c. All the others leave it out. A small change in an actinide's spin doesn't show that the coupling matters little.", "A partly filled 5f shell has several states in r²SCAN, and a calculation can end in one that is up to 0.1 eV per atom above the lowest, with another gap and another ranking of the magnetic orders. In our tests, r²SCAN's volumes for metals with moments on uranium ran from 4% too small to 7% too large.", "The moments on uranium are the spins alone, without the orbital moment, which opposes the spin and is usually as large or larger. The real moments on uranium, and their order, may be quite different, and in many such metals they vanish.", "The fillings of the 5f orbitals in these states weren't compared, so some of the difference between them may not be a coupling of the spins.", "Plain r²SCAN's moments in the antiferromagnetic metals that we tested were about right where the measured ones are large, but 1 to 2 μB too high where those are about 2 μB or less. Plain r²SCAN also gives moments, small or large, to many metals that have no magnetic order.", "DFT can miss strong correlation in the 5f bands of uranium, so the real states at the Fermi level may be quite different."], "caution": "Some of these results are doubtful; see the notes after them.", "structure": {"cell": {"a": 8.977, "b": 10.258, "c": 9.071}, "sites": [["U", "4c", 0, 0.1222, 0.25], ["Mn", "8d", 0.25, 0.25, 0], ["Al", "8e", 0.2273, 0, 0], ["Al", "8f", 0, 0.1579, 0.5986], ["Al", "8f", 0, 0.3763, 0.0482], ["Al", "8g", 0.1518, 0.6281, 0.25], ["Al", "8g", 0.2317, 0.3637, 0.25]], "relaxed_in": "r²SCAN", "starting_structure": "a calculated one from the Alexandria database"}, "values": {"magnetic_order": "antiferromagnetic", "kind_of_order_is_decided_in_this_method": true, "net_moment_μB_per_formula_unit": 0.0, "site_moments_μB": {"U": [2.4, -2.4], "Mn": [2.47, -2.47], "Al1": [0.04, -0.04]}, "with_spin_orbit": {"sizes_of_spin_moments_μB": {"U": 2.2, "Mn": 2.46}}, "without_it_on_the_same_k_points": {"sizes_of_spin_moments_μB": {"U": 2.4, "Mn": 2.47}}, "list_of_orders": [{"order": "the ground state's order (spins opposed in half of the Mn–U pairs at 3.45 Å, all of the Mn–Mn pairs at 4.47 Å, all at 4.52 Å and none of the U–U pairs at 5.14 Å)", "energy_meV_per_magnetic_atom": -63}, {"order": "spins opposed in half of the Mn–U pairs at 3.45 Å, all of the Mn–Mn pairs at 4.47 Å, none at 4.52 Å and none of the U–U pairs at 5.14 Å", "energy_meV_per_magnetic_atom": -32}, {"order": "spins opposed in half of the Mn–U pairs at 3.45 Å, all of the Mn–Mn pairs at 4.47 Å, none at 4.52 Å and all of the U–U pairs at 5.14 Å", "energy_meV_per_magnetic_atom": -28}, {"order": "spins opposed in all of the Mn–U pairs at 3.45 Å, none of the Mn–Mn pairs at 4.47 Å, none at 4.52 Å and all of the U–U pairs at 5.14 Å", "energy_meV_per_magnetic_atom": -28}, {"order": "Mn opposed to U (spins opposed in all of the Mn–U pairs at 3.45 Å, none of the Mn–Mn pairs at 4.47 Å, none at 4.52 Å and none of the U–U pairs at 5.14 Å) (2.0 μB on Mn)", "energy_meV_per_magnetic_atom": -16.1}, {"order": "parallel spins", "energy_meV_per_magnetic_atom": 0}]}, "ground_state": {"method": "r²SCAN", "program": "dft", "energy_above_hull_meV_per_atom": 0}, "notes_on_the_results": {"notes": ["By their coarse meshes of k-points, the list's energies can be several meV off.", "Spins are opposed in half of the Mn–U pairs at 3.45 Å and in all of the Mn–Mn pairs at 4.49 Å.", "This is the lowest state found from 24 collinear starts. The list's distances and energies, per U or Mn atom, are from rougher runs with fewer k-points, on the structure relaxed from parallel spins. With the two compared states relaxed and with the full k-points, this state lies 72 meV per U or Mn atom below parallel spins. The list leaves out further states, from −23 up.", "In its magnetic order, a distortion shifts atoms by up to 0.06 Å, which is averaged out in the structure that is given."]}}